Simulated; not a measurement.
{"formula": "Y6MoO12", "space_group": "R-3", "property": "point defect", "of": {"defect": "Nb on Mo's site"}, "method": {"name": "HSE06 supercell at one k-point, with the atoms relaxed from where r²SCAN left them after a search in PBEsol, and corrected for its size, with r²SCAN's changes of energy in a larger supercell of 152 atoms", "program": "VASP 6.6.1, with our DFT code for the band gap and the permittivities, and pydefect 0.10.1 for the correction", "known_error": "Only two deep acceptors' levels were checked, which were 0.06 and 0.13 eV deeper than measured; it binds localised holes less deeply than our study in r²SCAN, by up to 2 eV in the widest gaps; those tests had no larger supercell and no relaxation in the hybrid."}, "notes": ["Charges from +1 to −1 were calculated, in a supercell of 76 atoms whose images lie 9.8 Å apart. There, at one mean-value k-point, away from Γ, VASP relaxed twelve defect structures with PBEsol, and then, with r²SCAN, the best at each charge that the defect held. A relaxation stops, often at its first step in the second functional, once it is predicted to gain under 4 meV more in the first or 8 meV in the second, and that gain is counted. One that runs out of steps may have up to 50 meV left. The size correction (after Kumagai and Oba) uses a static permittivity of 18 to 32 by axis.", "Where Nb has a partly filled d or f shell, its levels are less sure, since its starting structures and spins come from semilocal functionals, and a hybrid too can misplace such a shell.", "This Nb has no valence electron left to give once the defect's charge is −1, so at +1 the further holes are on the host's atoms. Only the nearest neighbours are listed, so longer bonds may be left out.", "In such a compound of Mo, HSE06's gap may be too wide as well as too narrow, and the levels' depths err with it.", "The remaining notes are on the crystal's structure and ground state.", "The gap in r²SCAN is typically 20 to 30% too narrow, by our tests."], "caution": "Some of these results are doubtful; see the notes after them.", "structure": {"cell": {"a": 9.75, "c": 9.326}, "sites": [["Y", "18f", 0.0424, 0.2551, 0.6439], ["Mo", "3a", 0, 0, 0], ["O", "18f", 0.032, 0.2235, 0.4003], ["O", "18f", 0.038, 0.1828, 0.8879]], "relaxed_in": "r²SCAN", "starting_structure": "a calculated one from the Materials Cloud three-dimensional crystals database, as copied in the data set Massive Atomic Diversity"}, "values": {"host_band_gap_eV": 3.85, "stable_charges": [1, -1], "transition_levels": [{"charges": "+1/-1", "above_valence_band_eV": 0.87, "below_conduction_band_eV": 2.98}]}, "ground_state": {"method": "r²SCAN", "program": "our DFT code", "energy_above_hull_meV_per_atom": 0, "magnetic_order": "none"}, "notes_on_the_results": {"notes": ["VASP then relaxed the perfect cell and three of the defect's structures in HSE06, on the same lattice. The perfect cell's atoms moved by up to 0.02 Å, which gained 0.09 eV, and the defect's structures were given the same moves beforehand. The valence-band top is the perfect cell's highest level, moved by r²SCAN's step from its k-point to the true top. The gap of 3.85 eV is HSE06's by our DFT code on r²SCAN's structure, plus the 0.21 eV by which relaxing widened it at the cell's k-point.", "With r²SCAN, VASP also relaxed the states that are stable or nearly so in a larger supercell, of 152 atoms whose images lie 12.9 Å apart, and corrected them likewise. That changed their energies by −0.05 eV at +1, +0.03 eV at 0 and +0.02 eV at −1. HSE06 wasn't run in that cell, and its energies at those charges are given the same changes.", "As the Fermi level rises through the gap, the defect's charge goes from +1 to −1. (+1/−1) lies 0.87 eV above the valence-band top and 2.98 eV below the conduction-band bottom. It takes more than one electron at once (negative U), and there the charge 0 lies 0.23 eV higher.", "Counting from the valence-band top, the study from r²SCAN's energies, in HSE06's gap of 3.64 eV on r²SCAN's structure, has (+1/0) unsettled at 0.44 eV; (0/−1) at 0.91 eV. That study's energy at a charge of 0 isn't plain r²SCAN's, whose self-interaction tends to spread a carrier. The trapped hole's energy is taken from its orbital, as calculated in the same structure without that carrier.", "At a charge of −1, it has 6 O at 2.02 Å, where Mo had 6 O at 1.92 Å. At a charge of +1, it has 6 O at 1.89 to 2.12 Å, where Mo had 6 O at 1.92 Å, and lies 0.3 Å off the site, and 2 O atoms have moved 0.7 to 0.8 Å off their sites, and two O have formed a bond of 1.48 Å.", "The defect's own relaxation in HSE06 gained 0.01 eV at +1, 0.02 eV at 0 and 0.01 eV at −1. With self-interaction taken out, the study in r²SCAN traps a hole 0.91 eV from the valence-band top, at a charge of 0. Methods can differ by half an eV or more on such a carrier, even on one structure.", "The following capture's numbers are only for information, and aren't settled, since one of its two states isn't counted as stable. At a charge of 0 the defect can capture an electron from the conduction-band bottom, which frees 3.21 eV. The atoms then move, by 3.0 amu^½ Å in mass-weighted distance, and give 1.35 eV to phonons, so the emission peaks at 1.86 eV. Of that relaxation, 0.35 eV is the correction for the cell's size, mostly for the ions' polarisation beyond it. The motion and its forces are only those within the cell. By the forces that set off that motion, the phonons' mean energy is 53 meV, and so the Huang–Rhys factor is 25. That makes the band 0.63 eV wide at half its height in the cold, and 0.72 eV at 300 K. The two states' parabolas cross 0.64 eV up, which is the classical barrier to capture without light. Any error in HSE06's gap passes into these energies. This capture is at the level (0/−1), 0.64 eV above the valence-band top and 3.21 eV below the conduction-band bottom. That isn't among the levels above, since the state at a charge of 0 misses being stable by 0.23 eV where it comes nearest. In that state, with one unpaired electron and 81% of the atoms' spin on two O, it has 6 O at 2.02 Å, where Mo had 6 O at 1.92 Å."]}, "run_times": {"this_property": ["Our DFT code, r²SCAN single point (19 atoms, 54 k-points): 7 s on 4 vCPUs (Intel Xeon 6975P-C).", "Our DFT code, HSE06 single point with band energies (19 atoms, 54 k-points, bands at 5 k-points): 1.8 min on 16 vCPUs (AMD EPYC).", "Our DFT code, r²SCAN single point with band energies (19 atoms, 100 k-points, bands at 4 k-points): 10 s on 4 vCPUs (Intel Xeon Platinum 8488C).", "Our DFT code, r²SCAN DFPT Γ-point phonons, permittivity and Born charges with their ground state (19 atoms, 81 k-points, further k-points of its own for the field's response): 40 s on 16 vCPUs (AMD EPYC).", "pydefect, finite-size charge corrections, 22 runs: 2 to 4 s each on 4 vCPUs, summing to 54 s.", "Its runs, timed or not, include those on the perfect crystal, and the semilocal search for the defect's structures."]}}